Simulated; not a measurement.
{"formula": "LaNb6Sn6", "space_group": "Immm", "property": "orbital make-up of the electronic states", "method": {"name": "r²SCAN, with Löwdin's projections of the states", "program": "our DFT code", "known_error": "In our tests on 61 crystals, our DFT code and VASP agreed within 0.05 eV on a centre and 1 point on a share nine times in ten, but another choice of orbitals often changes a share by 10 to 60% of itself, and typically moves a centre by 0.1 eV, or by 0.3 for an early metal's d and 0.7 for a metal's p."}, "notes": ["Our DFT code projects the states on free atoms' orbitals, made orthogonal by Löwdin's method, and our own script averages over energy, so counts and shares are approximate.", "A shell's centre is the mean energy of the middle 80% of its filled states, over all its element's atoms, and its marks are the means around their 10% and 90% points. Its count includes its share of the bonds, so a formally empty shell has one too.", "Energies are from the Fermi level, and states are counted down to −12 eV, or −17 for La 5d, Nb 4d, Sn 5s and Sn 5p. A shell may have gaps between its marks, so its centre is a mean and needn't be a level. Weight in a distant band can pull a mark far out, and the centre too.", "Densities of states are of both spins, and are converged to about 5%, except beside narrow peaks and in dips. Those at the Fermi level are averaged over about 0.1 eV, so beside a steep edge they take in its tail.", "The rest of the states lies in shells that aren't named, such as most elements' outer s, or in no orbital, as between the atoms. Most metals' empty p shells aren't projected on, so their neighbours' counts and shares take in part of that weight.", "The d shell of La is wide enough to take in part of the neighbours' states, so its weight in the filled states and at the Fermi level can be too high.", "The f shell of La is empty in the free atom, so its count is mixed in from other states, and its weight in the filled states and at the Fermi level depends much on the projection.", "These states are calculated without spin–orbit coupling, which would split Sn 5p."], "structure": {"cell": {"a": 5.824, "b": 9.636, "c": 10.065}, "sites": [["La", "2a", 0, 0, 0], ["Nb", "4h", 0, 0.2472, 0.5], ["Nb", "8k", 0.25, 0.25, 0.25], ["Sn", "4g", 0, 0.3354, 0], ["Sn", "4i", 0, 0, 0.335], ["Sn", "4j", 0.5, 0, 0.1667]], "relaxed_in": "r²SCAN", "starting_structure": "a calculated one from the Alexandria database"}, "values": {"filled_shells": {"La 5d": {"electrons_per_atom": 2.4, "centre_eV": -2.12, "lower_mark_eV": -6.7, "upper_mark_eV": -0.5}, "La 4f": {"electrons_per_atom": 0.1, "centre_eV": -1.54, "lower_mark_eV": -4.5, "upper_mark_eV": -0.2}, "Nb 4d": {"electrons_per_atom": 4.3, "centre_eV": -1.87, "lower_mark_eV": -4.8, "upper_mark_eV": -0.5}, "Sn 5s": {"electrons_per_atom": 1.3, "centre_eV": -7.52, "lower_mark_eV": -9.2, "upper_mark_eV": -4.2}, "Sn 5p": {"electrons_per_atom": 2.7, "centre_eV": -2.62, "lower_mark_eV": -5.7, "upper_mark_eV": -0.8}}, "states_at_the_fermi_level_per_eV_per_atom": 0.31, "mean_states_per_eV_per_atom_in_ranges_from_the_fermi_level": {"−1.5 to 0 eV": 0.87, "−0.3 to 0 eV": 0.48, "0 to 0.3 eV": 0.27, "0 to 1.5 eV": 0.52}, "shares_at_the_fermi_level_percent": {"Nb 4d": 66, "Sn 5p": 24, "La 5d": 3, "Sn 5s": 2, "La 4f": 1, "the rest": 3}, "states_at_the_fermi_level_per_eV_per_atom_of_its_element": {"La 5d": 0.12, "La 4f": 0.055, "Nb 4d": 0.44, "Sn 5s": 0.017, "Sn 5p": 0.16}}, "ground_state": {"method": "r²SCAN", "program": "our DFT code", "energy_above_hull_meV_per_atom": 0, "magnetic_order": "none"}, "notes_on_the_results": {"notes": ["Within 1.5 eV of the Fermi level the density of states, per eV and atom and averaged over about 0.1 eV, is highest (1.35) at −1.10 eV. It stays above half of that from −2.58 to −0.38 eV, which reaches beyond those 1.5 eV. Within 1.5 eV of the Fermi level it is lowest (0.25) at +0.15 eV."]}, "run_times": {"this_property": ["Our DFT code, r²SCAN single point with density of states (13 atoms, 7×7×7 k-mesh, 13×13×13 k-mesh for the density of states): 68 s on 16 vCPUs (AMD EPYC)."]}}